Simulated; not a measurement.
{"formula": "NaGaBr2", "space_group": "P4/mmm", "property": "refractive index and optical absorption", "method": {"name": "r²SCAN+rVV10 by independent particles, moved to HSE06's gap, without excitons, local fields, phonons or spin–orbit coupling", "program": "dft", "known_error": "In our tests on 54 crystals with direct gaps over 1.2 eV, it missed the refractive index measured below the gap by 3% on average, while Abbe numbers were about a quarter too high, and absorption near the edge was often only half the measured."}, "notes": ["The onsets share the error of HSE06's gap. In our tests on 31 oxides and halides of Zn, Cd, Ga, In, Ge, Sn or Sb, HSE06's gap was nearly always narrower than the measured one, by 0.55 eV on average.", "The remaining notes are on the crystal's structure and ground state.", "The gap of a halide in r²SCAN+rVV10 is typically 25 to 35% too narrow, by our tests."], "caution": "Some of these results are doubtful; see the notes after them.", "values": {"refractive_index_at_long_wavelengths": 2.23, "electronic_permittivity": 4.99, "refractive_index_at_589_nm": 2.5, "birefringence_at_long_wavelengths": 0.006, "birefringence_at_589_nm": 0.004, "abbe_number": null, "onset_of_direct_absorption_at_1_per_μm_eV": 1.9, "onset_above_band_gap_eV": 0.07, "onset_of_direct_absorption_at_10_per_μm_eV": 2.9, "direct_absorption_at_589_nm_per_μm": 2.0, "efficiency_of_an_ideal_solar_cell_0.5_μm_thick_by_direct_absorption_percent": 23.1}, "structure": {"cell": {"a": 4.292, "c": 6.077}, "sites": [["Na", "1a", 0, 0, 0], ["Ga", "1d", 0.5, 0.5, 0.5], ["Br", "1b", 0, 0, 0.5], ["Br", "1c", 0.5, 0.5, 0]], "relaxed_in": "r²SCAN+rVV10", "starting_structure": "a calculated one from the Alexandria database"}, "ground_state": {"method": "r²SCAN+rVV10", "program": "dft", "energy_above_hull_meV_per_atom": 119, "magnetic_order": "none"}, "notes_on_the_results": {"notes": ["Every transition is moved up by 0.36 eV, which makes the least direct gap 1.83 eV, as in HSE06. That is also its band gap.", "The transition across r²SCAN+rVV10's least direct gap, at R, is allowed: its Kane energy 2|p|²/m is 1.81 eV, as a mean over polarisations (2.7 across c and 0.00 along c).", "Some polarisation reaches 1 per μm at 1.86 eV, and at 2.30 eV all of them do, a spread of 0.43 eV. By axis, it is first reached at 1.86 eV across c and 2.30 eV along c.", "Up to 9 eV, the mean ε₂, smoothed by 0.1 eV, has peaks of 5.3 at 4.4 eV, 5.0 at 6.0 eV and 4.6 at 8.8 eV.", "Light of 589 nm lies above the direct gap, so the index there is the real part of a complex one, which we haven't tested and which can change fast with the wavelength. The mean index rises by 0.1258 from 656 to 486 nm, for an Abbe number of 11.9, which doesn't count, since the crystal absorbs at or near those wavelengths.", "Sunlight (AM1.5G) offers 18.8 mA/cm² above the band gap of 1.83 eV, of which a film 500 nm thick on a mirror, with no reflection at its front, absorbs 16.4. With only the radiative loss of a perfect absorber with that gap, a film's efficiency would be 23.1%."]}, "run_times": {"this_property": ["HSE06 single point with band energies (4 atoms, 245 k-points, bands at 2 k-points): 15 s on 16 vCPUs (Intel Xeon).", "r²SCAN+rVV10 single point with independent-particle optics (4 atoms, 150 k-points, 75-point k-mesh for the optics, 39 bands, k·p interpolation between the k-points): 21 s on 4 vCPUs (Intel Xeon).", "r²SCAN+rVV10 single point with independent-particle optics (4 atoms, 150 k-points, 1 k-point for the optics, 7 empty bands): 9 s on 4 vCPUs (AMD EPYC).", "Together these used 6.0 vCPU-minutes."]}}